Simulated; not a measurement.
{"material": "amorphous Ta₈₆Nb₁₄ oxide", "nominal_atomic_percent": {"Nb": 4.0, "O": 71.43, "Ta": 24.57}, "how_its_cells_were_made": "The learned potential PET-MAD-S 1.6 cooled 6 melts of about 98 atoms (starting temperature 4000 to 4400 K) at 87 to 98 K/ps, with its pressure corrected to DFT's, to 45% of their starting temperature, and then to 300 K in a few ps. VASP, in r²SCAN+rVV10 without spin, then relaxed each glass's atoms and volume at 0 K. Springs kept the hot anions from pairing. So fast a quench leaves more disorder than a real glass has, and the composition may really crystallise or unmix.", "cell": "Number 6 of 6. One cell's values scatter about the glass's.", "atoms_in_the_cell": {"Nb": 4, "O": 70, "Ta": 24}, "structure": {"method": "A learned potential's quench, last relaxed in r²SCAN+rVV10 by our DFT code.", "cubic_cell_side_angstrom": 11.481, "positions_angstrom": {"Nb": [[0.33, 6.08, 2.54], [0.88, 8.87, 4.73], [9.67, 11.02, 4.58], [1.74, 2.25, 10.38]], "O": [[7.61, 5.88, 5.72], [6.3, 1.39, 3.44], [9.97, 1.58, 0.21], [9.15, 11.36, 2.54], [7.35, 9.0, 9.51], [0.02, 5.57, 7.96], [7.62, 2.26, 1.37], [9.1, 5.86, 7.93], [6.24, 9.12, 4.88], [0.89, 2.43, 0.47], [10.02, 2.46, 2.81], [4.51, 7.39, 0.29], [0.2, 3.76, 9.53], [7.06, 6.19, 9.51], [8.14, 11.14, 11.19], [3.13, 1.14, 10.87], [5.49, 1.65, 7.01], [1.9, 9.35, 2.77], [2.47, 9.64, 5.35], [5.77, 2.78, 10.16], [5.97, 0.24, 9.54], [3.46, 10.13, 0.65], [8.6, 1.1, 4.8], [8.92, 4.12, 9.73], [4.72, 3.12, 1.9], [5.27, 0.85, 0.86], [5.68, 9.67, 11.2], [4.51, 10.41, 6.52], [8.71, 9.57, 5.03], [10.2, 5.45, 3.41], [0.92, 7.13, 4.1], [7.97, 3.8, 4.02], [11.08, 7.22, 1.36], [8.03, 1.32, 8.72], [2.69, 3.85, 9.87], [10.56, 0.03, 6.16], [3.9, 2.13, 4.47], [2.73, 0.76, 6.75], [2.69, 5.89, 7.93], [6.33, 7.64, 7.21], [9.94, 3.98, 6.26], [4.15, 7.61, 5.68], [1.2, 6.44, 10.58], [11.25, 8.14, 9.06], [4.8, 7.57, 9.22], [9.48, 4.49, 0.73], [11.26, 10.17, 3.89], [3.54, 10.65, 9.29], [9.68, 10.85, 8.91], [6.8, 4.61, 0.39], [0.94, 10.61, 7.8], [9.81, 6.72, 10.71], [7.23, 10.61, 7.35], [2.74, 0.7, 2.29], [5.18, 5.38, 7.43], [7.23, 3.8, 7.72], [4.23, 8.43, 2.91], [0.56, 4.33, 1.93], [7.39, 7.14, 0.29], [10.36, 2.18, 7.94], [0.74, 1.08, 9.35], [2.23, 6.54, 1.9], [10.19, 6.61, 5.67], [0.19, 11.31, 1.09], [10.27, 9.53, 11.45], [0.11, 8.53, 6.36], [2.8, 8.46, 7.77], [8.94, 8.4, 7.34], [1.49, 8.79, 0.29], [4.44, 11.16, 4.1]], "Ta": [[4.4, 9.18, 4.61], [7.04, 5.74, 7.56], [4.16, 7.04, 7.53], [10.14, 4.05, 8.3], [4.29, 0.79, 5.83], [6.51, 2.24, 8.5], [3.13, 8.02, 1.33], [4.48, 1.42, 2.81], [4.62, 11.21, 10.88], [1.86, 10.7, 1.54], [9.23, 5.13, 5.02], [8.08, 2.14, 3.31], [1.52, 5.26, 9.25], [11.28, 8.02, 10.97], [8.35, 5.59, 11.0], [7.39, 9.06, 6.44], [10.66, 3.14, 1.22], [7.75, 10.83, 9.36], [2.79, 10.29, 7.64], [6.08, 2.94, 0.58], [10.96, 0.37, 8.02], [10.46, 7.32, 7.45], [9.74, 11.28, 0.75], [6.11, 7.89, 10.6]]}}, "density": {"method": "The volume that VASP's r²SCAN+rVV10 gave after the learned potential's quench.", "known_error": "It was 4% from the measured density (root mean square) in 45 oxide glasses and dense films.", "g_per_cm3": 6.4}, "thermal_conductivity": {"method": "Calculated by the harmonic theory of Allen and Feldman, in r²SCAN+rVV10 without spin, by our plane-wave PAW DFT code. That relaxed the cell's atoms again at its volume, to 0.003 eV/Å, and found its force constants by perturbation theory, at 500 eV and Γ. They were interpolated to 4×4×4 wavevectors, with the long-ranged forces of the Born charges. A mode's diffusivity sums its couplings to the others by the heat flux, and we gave that sum's delta function a Gaussian's standard deviation of 1.1 meV, which is four spacings of the lower half of the modes. The modes have Bose–Einstein statistics, and the structure is frozen at every temperature. Anharmonicity, the long free paths of sound waves, any electrons' heat and a film's interfaces are left out.", "known_error": "It usually reads low, and it failed its check on films. For about 55 bulk oxide glasses at room temperature, it gave a median 0.8 of the measured value, and 0.65 to 1.1 for eight in ten. About a quarter of those were measured as diffusivities, which we multiplied by our own heat capacities. For 19 oxide and nitride films the median was 0.8 too, but that range was 0.5 to 1.6, and it predicted the changes between one laboratory's films no better than assuming none. In–Zn and In–Ga–Zn oxides read 0.45 to 0.75, and no oxide of Hf or Zr could be checked. Other temperatures are nearly unchecked, and the cold values can be much lower still, as Si₃N₄'s was at 100 K.", "at_300_k_w_per_m_k": 0.59, "along_x_y_and_z_at_300_k_w_per_m_k": [0.6, 0.563, 0.606], "by_temperature_w_per_m_k": {"100 K": 0.317, "150 K": 0.422, "200 K": 0.496, "250 K": 0.55, "300 K": 0.59, "400 K": 0.644, "500 K": 0.676, "600 K": 0.696}}, "dielectric_response": {"method": "Perturbation theory in r²SCAN+rVV10 by our DFT code, on a shifted 2×2×2 mesh, with the ions' part from the harmonic modes at Γ. One soft mode can dominate that part in a cell.", "known_error": "These weren't themselves checked against measurements. In 356 oxide cells both constants were a median 2% above those of a method in VASP, whose static constant erred by about 25% against measured oxides. That one was 1.6 to 1.8 times too high for five of nine films with much La or Zr, and only 0.4 to 0.6 of the four highest measured constants, those of Nb₂O₅, SrTa₂O₆, LaLuO₃ and a bismuth borate.", "electronic_dielectric_constant": 4.0, "static_dielectric_constant": 19.1, "mean_born_charges_e": {"Nb": 5.92, "O": -2.49, "Ta": 6.26}}, "run_times": ["r²SCAN+rVV10 relaxation, perturbation theory with a field and Allen–Feldman sums in our DFT code (98 atoms): 588 s on 16 vCPUs (AMD EPYC)."]}